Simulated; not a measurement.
{"property": "capture of carriers at a defect's level", "host": "monoclinic HfO₂", "formula": "HfO2", "space_group": "P2_1/c", "defect": "N on a site of O next to a vacancy of O", "symbol": "N_O–v_O", "level": "(-1/-2)", "lies_on": "site 1 of O's 2 kinds (4 Hf at a mean 2.20 Å in the crystal) and site 1 of O's 2 kinds (4 Hf at a mean 2.20 Å in the crystal)", "series": ["Capture at the levels of N_O–v_O in monoclinic HfO₂", "Capture at the (-1/-2) level of N_O in monoclinic HfO₂, alone and with a neighbouring defect", "Capture at the (-1/-2) level of v_O in monoclinic HfO₂, alone and with a neighbouring defect"], "method": "Every value is calculated by DFT, and not measured, in our plane-wave PAW DFT code. Each is under its method's name: the screened hybrid HSE06; DD-r²SCAN, which is r²SCAN with a share of 1/ε∞ = 0.22 of unscreened exact exchange; the middle-range hybrid HISS; or plain r²SCAN, whose gap is too narrow. The cell has 144 sites, on r²SCAN's lattice, with one mean-value k-point and smooth cutoffs centred on 510 eV (HSE06 and HISS) and 540 eV (DD-r²SCAN and r²SCAN). Each charge's start came from a search of many sites, shapes and spins in r²SCAN and HSE06, on an earlier build. HSE06 relaxed those starts. To find two states that a downhill path joins, one charge's structure is then given the other charge and relaxed. Each method relaxed both states at those spins, and followed each along the line through the minima, with closed shells kept unpolarised. Lower electronic states were searched for at both minima's structures, and not at the other points. The points take a looser SCF tolerance than the default, which moved a test's energy by under 0.2 meV. Where the carrier leaves its orbital on the defect, the difference of the two curves is extended as a straight line. Levels have Kumagai and Oba's correction (Phys. Rev. B 89, 195205), and count from that method's own band edges. The ions beyond the cell are added, as a second vibration that a point charge displaces, to the relaxation energies, Huang–Rhys factors, light, barriers and cross-sections. Cross-sections follow Alkauskas, Yan and Van de Walle (Phys. Rev. B 90, 075202), on each method's anharmonic curves. All take HSE06's electron–phonon coupling with the bands within 26 meV of the edge, uncorrected for the cell's charge, and a point charge's Sommerfeld factor at HSE06's harmonic mean mass. That analysis is by our own code. There is no spin–orbit coupling, dispersion term, vibrational entropy or narrowing of the gap by vibrations.", "lab_check": {"result": "This kind missed most of the marks that were set before it was compared with measurements. Only its levels passed. The figures are HSE06's, mostly for Si, Ge and GaN, and no gate oxide or silicon nitride was checked.", "levels": "Passed in HSE06 and DD-r²SCAN, and missed in the other two. 55 of 57 were found, and missed by 0.13 eV on average (10% of the gap), and by up to 0.67. DD-r²SCAN's missed by 0.13, HISS's by 0.18 and r²SCAN's by 0.28. Differences within a host missed by 0.14 eV, which is 90% of their mean size, though those over 0.2 eV had the right sign in 93% of pairs. The only three in oxides (Ga₂O₃ and ZnO) were all about 0.4 eV too shallow (34 to 71% of their depth). HSE06's gaps of GaN and AlN are 8% too narrow, and the other hybrids' 5 to 16% too wide. Oxides' gaps may be further off.", "relaxation_energies": "Missed. 20 were too large by 0.17 eV on average (53% of the measured mean), as an offset and not a factor, and the other hybrids' were larger still. In GaN about 0.07 eV of that comes from how the measured ones are defined. Changes within a host were good to 28%, and those over 0.1 eV had the right sign in 96% of pairs. Ten phonon energies were 37% too low, largely as they leave out the ions beyond the cell.", "light": "Missed. All 16 energies were too low, by 0.45 eV on average (17%; DD-r²SCAN's missed by 12% and HISS's by 11%) and by up to 1.3 in ZnO, though changes over 0.2 eV within a host all had the right sign. Ten widths in GaN were within 11% on average, but their order was unreliable.", "cross_sections": "Missed badly. 30 of 44 got a value. The 16 that release under three times their relaxation energy were off by a median factor of 10, and by up to 10⁵. The other 14 were off by a median factor of about 6,000, and by up to 10¹⁰ or more, nearly all too low, as were all 7 at attractive centres.", "barriers": "Missed. The cross-sections' own had a value for only 11, which missed by 0.02 eV on average, or as much as their size. Of the 16 classical barriers on the curves, 8 were under 0.1 eV, and the rest were 0.12 to 2.3 eV. So a high barrier or a small cross-section here doesn't show that the real capture is slow."}, "known_error": "A random sample, of 69 levels of 25 defects, was repeated in HSE06 in a cell about twice as large, at one k-point. In gaps over 2 eV the levels moved by 0.3% of the gap on average, the relaxation energies by 1.5% of their mean and the barriers by 5% of theirs. In narrower gaps those were 1.3%, 7% and 27%, the last mostly in a few cases. Cross-sections typically moved under twofold, but at worst by over 10⁵ (in Ge). By the later, fuller set of those repeats, about one in nine distances between the minima, and one in seven Huang–Rhys factors, moved by 10% or more. Searching 26 crossings in all coordinates changed their barriers by about 20% of their mean, and lowered 5 by over 0.1 eV. In a small cell, VASP's HSE06 repeated 172 sums of the two relaxation energies to 0.3% of their mean in the wider gaps, and to 0.5% in the narrower. In one more it ended in another electronic state, and was 55% higher. A barrier that rests on an extended curve is rough. Searching 61 defects again, with three times the random moves, found a lower state at 7 of their 183 stable charges (4%).", "definitions": "Q is the mass-weighted distance along the straight line from the higher charge's minimum (x = 0) to the lower's (x = 1). A charge's relaxation energy is its energy at the other's structure above its own minimum. Its phonon energy is from the cell's curvature along Q about that minimum, and its Huang–Rhys factor counts the phonons in its relaxation. A barrier on the curves is the least classical energy at which the two states meet, with the carrier at its band's edge. Tunnelling or a crossing off the line can make a real activation energy far lower, and a repulsive centre's field adds to it. Marcus's is (released − λ)²/4λ, for the mean relaxation energy λ, where the two are within twofold. A capture is inverted if it releases more than the final charge's relaxation energy. Light's energies are vertical ones, between the level and that band's edge. They're given where they lie in the gap and both charges keep the carrier on the defect, and don't show that it glows. A width is at half height, for a Gaussian. It takes one vibration along the line for all those in the cell, and so is narrower than they would give wherever soft and stiff ones both take part. A cross-section is for direct capture by many phonons alone, into one final structure, and is the coefficient over √(3kT/m), with the density-of-states mass. It leaves out capture through excited or hydrogen-like states, other vibrations, Auger capture and light, so a real one can be far larger. The carrier is taken to be in its band, though many oxides trap holes by themselves. A host's atom between the sites, with an empty site beside it, has sometimes just swung aside by about 1 Å, with its bonds whole. A small v is a vacancy.", "notes_with_values_in_HSE06_unless_they_name_another_method": ["In this host HSE06 traps a hole with no defect, about 0.11 eV from its band's edge. So a defect binds one only by as much as its level is deeper than that.", "Some of these results are doubtful; see the notes after them."], "band_gap_eV": {"HSE06": 5.72, "DD-r²SCAN": 6.58, "HISS": 6.58, "r²SCAN": 4.59}, "level_above_valence_band_eV": {"HSE06": 5.65, "DD-r²SCAN": 6.14, "HISS": 6.39, "r²SCAN": 4.77}, "distance_between_the_minima_u½Å": {"HSE06": 2.17, "DD-r²SCAN": 2.27, "HISS": 2.27, "r²SCAN": 2.04}, "longest_move_of_an_atom_Å": {"HSE06": 0.11, "DD-r²SCAN": 0.11, "HISS": 0.11, "r²SCAN": 0.1}, "part_of_each_relaxation_energy_from_ions_beyond_the_cell_eV": 0.28, "states": [{"charge": -1, "net_spin_μB": 0, "structure_in_HSE06": "One N lies on a 4-fold site of O, with 4 Hf at 2.08 to 2.19 Å and 2 O at 2.56 to 2.68 Å. A 4-fold site of O is empty, 2.51 Å from the N.", "relaxation_energy_eV": {"HSE06": 0.77, "DD-r²SCAN": 0.82, "HISS": 0.85, "r²SCAN": 0.69}, "phonon_energy_meV": {"HSE06": 29, "DD-r²SCAN": 29, "HISS": 30, "r²SCAN": 28}, "Huang_Rhys_factor": {"HSE06": 20.0, "DD-r²SCAN": 22.0, "HISS": 22.0, "r²SCAN": 18.0}}, {"charge": -2, "net_spin_μB": 1, "structure_in_HSE06": "One N lies on a 4-fold site of O, with 4 Hf at 2.08 to 2.15 Å and 3 O at 2.54 to 2.70 Å. A 4-fold site of O is empty, 2.58 Å from the N.", "relaxation_is_a_rough_one_from_an_extended_curve_in": "HSE06, DD-r²SCAN, HISS and r²SCAN", "relaxation_energy_eV": {"HSE06": 0.66, "DD-r²SCAN": 0.74, "HISS": 0.75, "r²SCAN": 0.56}, "phonon_energy_meV": {"HSE06": 28, "DD-r²SCAN": 28, "HISS": 29, "r²SCAN": 25}, "Huang_Rhys_factor": {"HSE06": 17.0, "DD-r²SCAN": 19.0, "HISS": 20.0, "r²SCAN": 14.0}}], "electron_capture": {"reaction": "N_O–v_O(-1) + e⁻ → N_O–v_O(-2)", "centre": "repulsive", "energy_released_eV": {"HSE06": 0.07, "DD-r²SCAN": 0.44, "HISS": 0.19, "r²SCAN": -0.19}, "barrier_rests_on_an_extended_curve_in": "DD-r²SCAN", "barrier_on_the_curves_eV": {"DD-r²SCAN": 0.03}, "Marcus's_barrier_eV": {"HSE06": 0.15, "DD-r²SCAN": 0.04, "HISS": 0.12, "r²SCAN": 0.27}, "absorbed_light_that_frees_the_carrier_eV": {"HSE06": 0.84, "DD-r²SCAN": 1.27, "HISS": 1.03, "r²SCAN": 0.5}, "direct_multiphonon_cross_section_at_300_K_cm²": {"HSE06": 1.1e-18, "DD-r²SCAN": 1.2e-16, "HISS": 4e-18, "r²SCAN": 4e-21}, "its_range_among_the_hybrids_in_decades": 2.0, "in_HSE06": {"coupling_eV_per_u½Å": 0.052, "coupling_taken_at": "N_O–v_O(-2)", "Sommerfeld_factor_at_300_K": 0.009, "coefficient_at_300_K_cm³_per_s": 9.9e-12, "cross_section_cm²": {"150 K": 1.9e-20, "450 K": 6.9e-18}, "its_activation_energy_near_300_K_eV": 0.13}}, "hole_capture": {"reaction": "N_O–v_O(-2) + h⁺ → N_O–v_O(-1)", "centre": "attractive", "energy_released_eV": {"HSE06": 5.65, "DD-r²SCAN": 6.14, "HISS": 6.39, "r²SCAN": 4.77}, "barrier_on_the_curves_eV": {"HSE06": "over 2.5", "DD-r²SCAN": "over 2.5", "HISS": "over 2.5", "r²SCAN": "over 2.5"}, "Marcus's_barrier_eV": {"HSE06": "over 2.5", "DD-r²SCAN": "over 2.5", "HISS": "over 2.5", "r²SCAN": "over 2.5"}, "emitted_light_eV": {"HSE06": 4.88, "DD-r²SCAN": 5.31, "HISS": 5.54, "r²SCAN": 4.08}, "its_width_at_0_K_eV": {"HSE06": 0.47, "DD-r²SCAN": 0.48, "HISS": 0.48, "r²SCAN": 0.45}, "doubts_on_the_cross_section": "In HSE06 the capture releases over three times its relaxation energy, where one vibration gives far too little, and other routes usually take over. An attractive centre often captures much faster through its hydrogen-like states.", "direct_multiphonon_cross_section_at_300_K_cm²": {"HSE06": "under 1e-24", "DD-r²SCAN": "under 1e-24", "HISS": "under 1e-24", "r²SCAN": "under 1e-24"}, "in_HSE06": {"coupling_eV_per_u½Å": 0.0091, "coupling_taken_at": "N_O–v_O(-2)", "Sommerfeld_factor_at_300_K": 30.0}}, "agreement_between_methods": {"the_level_lies": {"in the gap's upper half": "HSE06, DD-r²SCAN and HISS", "outside the gap": "r²SCAN"}, "the_lower_barrier_on_the_curves_is": {"the electron's": "HSE06, DD-r²SCAN, HISS and r²SCAN"}, "the_electron's_capture_is": {"not inverted": "HSE06, DD-r²SCAN, HISS and r²SCAN"}, "the_hole's_capture_is": {"inverted": "HSE06, DD-r²SCAN, HISS and r²SCAN"}, "range_of_λ_among_the_hybrids_as_percent_of_its_mean": 11}, "atoms_in_HSE06": {"orbital_that_takes_the_carrier": "By Löwdin's projections at x = 0.5 and one k-point, which can make like atoms differ, it has 32% on Hf4 (mostly d), 16% on Hf2 (mostly d), 10% on Hf1 (mostly d) and 8% on Hf6 (mostly d), and 7% on the half of the atoms that is furthest from the defect.", "bonds_and_near_distances_that_change_most_Å_from_-1_to_-2": ["Hf4–Hf2 3.392 → 3.245", "Hf4–Hf1 3.380 → 3.259", "Hf1–Hf2 3.466 → 3.365", "Hf4–O11 2.085 → 2.163", "Hf4–O9 2.160 → 2.233", "Hf4–O8 2.045 → 2.097", "Hf2–O10 2.177 → 2.225", "Hf5–N1 2.190 → 2.145", "Hf2–O2 2.066 → 2.109"], "shortest_distances_between_a_vacancy's_neighbours_Å": ["Hf–Hf 3.39 → 3.24 (3.44 in the perfect crystal)", "Hf–Hf 3.38 → 3.26 (3.41 in the perfect crystal)", "Hf–Hf 3.44 → 3.35 (3.46 in the perfect crystal)", "Hf–Hf 3.47 → 3.36 (3.56 in the perfect crystal)", "Hf–Hf 3.44 → 3.42 (3.44 in the perfect crystal)", "Hf–Hf 4.01 → 3.94 (4.02 in the perfect crystal)"], "columns": "atom | place at x = 0, in Å from the defect's middle | move to x = 1, in Å | moments at x = 0 and 1, in μB | Bader charges likewise", "nearest_atoms": ["N1 | 0.23 -1.23 0.09 | -0.01 -0.07 0.02 | 0.00 0.03 | -1.83 -1.82", "Hf1 | 0.90 0.16 1.49 | 0.00 -0.01 -0.05 | 0.00 0.10 | 2.54 2.45", "Hf2 | -0.84 -0.26 -1.48 | 0.05 0.04 0.04 | 0.00 0.16 | 2.49 2.37", "Hf3 | -1.28 -2.36 1.08 | -0.01 -0.01 0.01 | 0.00 0.02 | 2.72 2.70", "Hf4 | 1.32 2.32 -1.07 | -0.06 -0.06 0.06 | 0.00 0.33 | 2.06 1.86", "Hf5 | 1.30 -2.77 -1.04 | -0.01 0.00 0.01 | 0.00 0.01 | 2.74 2.73", "Hf6 | -1.31 2.77 1.10 | 0.01 -0.01 -0.01 | 0.00 0.09 | 2.59 2.47", "O1 | 2.07 1.69 0.81 | -0.01 0.03 0.04 | 0.00 0.01 | -1.39 -1.39", "O2 | -2.12 -1.73 -0.79 | 0.00 0.01 0.01 | 0.00 0.00 | -1.36 -1.36", "O3 | -0.66 1.29 2.46 | 0.00 -0.01 0.00 | 0.00 0.00 | -1.43 -1.43", "O4 | 0.21 1.31 -2.67 | -0.01 0.00 -0.03 | 0.00 0.02 | -1.43 -1.43", "O5 | 0.71 -1.36 -2.54 | 0.02 0.01 0.01 | 0.00 0.00 | -1.41 -1.41", "O6 | 0.25 3.88 0.13 | 0.00 0.05 0.01 | 0.00 0.02 | -1.42 -1.43", "O7 | -0.19 -1.36 2.77 | -0.01 -0.01 0.01 | 0.00 0.00 | -1.41 -1.41", "O8 | 2.53 0.84 -1.80 | 0.05 0.02 -0.04 | 0.00 0.03 | -1.36 -1.37", "O9 | 0.68 3.83 -2.48 | -0.01 0.00 -0.01 | 0.00 0.01 | -1.41 -1.41", "O10 | -1.62 -0.91 -3.40 | 0.01 0.01 0.01 | 0.00 0.00 | -1.36 -1.36", "O11 | 3.06 3.45 -0.77 | 0.01 -0.01 0.00 | 0.00 0.01 | -1.36 -1.36"]}, "curves_in_HSE06": {"columns": "x | Q in u½Å | the cell's energy in eV above its own minimum, of N_O–v_O(-1) | of N_O–v_O(-2). Brackets mark a point that the curve leaves out, as one charge's electrons are changing their state there or before it, and a dash one that wasn't obtained.", "points": ["-2.40 | -5.21 | 2.588 | –", "-1.74 | -3.78 | 1.393 | –", "-1.13 | -2.45 | 0.595 | –", "-0.54 | -1.17 | 0.137 | (0.493)", "0.00 | 0.00 | 0.000 | (0.333)", "0.25 | 0.54 | 0.030 | 0.217", "0.50 | 1.09 | 0.121 | 0.102", "0.75 | 1.63 | 0.274 | 0.026", "1.00 | 2.17 | 0.489 | 0.000", "1.58 | 3.43 | 1.235 | 0.153", "2.14 | 4.66 | 2.292 | 0.611", "2.71 | 5.89 | 3.704 | 1.408", "3.30 | 7.17 | 5.540 | 2.606"]}, "host_crystal": {"primitive_cell_Å": ["5.1136 0.0000 -0.0068", "0.0000 5.1816 0.0000", "-0.8647 0.0000 5.2237"], "supercell_matrix": [[-1, 2, -1], [1, 2, 1], [2, -1, -1]], "nearest_image_Å": 12.4, "means_over_directions_in_r²SCAN": {"optical_permittivity": 4.55, "static_permittivity": 17.6, "mean_longitudinal_optical_phonon_meV": 83}, "masses_of_one_band_and_valley_in_HSE06": {"electron": {"density_of_states": 1.6, "harmonic_mean": 1.3}, "hole": {"density_of_states": 3.1, "harmonic_mean": 2.7}}}, "notes_on_the_results": {"notes_with_values_in_HSE06_unless_they_name_another_method": ["This N_O–v_O(-2) lies 0.04 eV above the lowest that was found at that charge. The level between the two charges' lowest states is at 5.61 eV from the valence band's edge.", "In the search for starts this pair at -2 lay above its separated parts at every Fermi level, so there it isn't bound, and would last only while they can't move.", "When the lowest N_O–v_O(-2) was given a hole, it relaxed to a state 0.07 eV above the lowest N_O–v_O(-1).", "In r²SCAN the level lies outside the gap, so one of the two charges would give up its carrier to a band."]}, "run_times": ["HSE06 relaxation and search for lower electronic states in our DFT code, 4 runs (143 atoms): 33 to 51 s each on one H100.", "HSE06 in our DFT code: both charges' relaxations, the points of both curves, and the searches for lower electronic states (143 atoms): 223 s on one H100.", "HSE06 relaxation of the perfect supercell, and band edges in the primitive cell, in our DFT code (144 atoms): 19 s on one H200.", "HSE06 electron–phonon couplings with the band edges in our DFT code (143 atoms): 122 s on one H100.", "DD-r²SCAN in our DFT code: both charges' relaxations, the points of both curves, and the searches for lower electronic states (143 atoms): 285 s on one H100.", "DD-r²SCAN relaxation of the perfect supercell, and band edges in the primitive cell, in our DFT code (144 atoms): 17 s on one H200.", "HISS in our DFT code: both charges' relaxations, the points of both curves, and the searches for lower electronic states (143 atoms): 263 s on one H100.", "HISS relaxation of the perfect supercell, and band edges in the primitive cell, in our DFT code (144 atoms): 49 s on one H200.", "r²SCAN in our DFT code: both charges' relaxations, the points of both curves, and the searches for lower electronic states (143 atoms): 1,643 s on 32 vCPUs (AMD EPYC 9755).", "r²SCAN relaxation of the perfect supercell, and band edges in the primitive cell, in our DFT code (144 atoms): 20 s on 32 vCPUs (AMD EPYC)."]}